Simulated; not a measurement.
{"formula": "Ba8W3Re2O24", "space_group": "R-3m", "property": "relaxed structure and formation energy", "method": {"name": "r²SCAN", "program": "dft", "known_error": "On oxides and halides in our tests, it missed measured formation enthalpies by 0.07 eV per atom and volumes by 1% on average. Its competing phases and elements may have used any of our builds. Put on one zero, their energies agreed within 0.13 meV per atom in nine of ten, but about one magnetic run in fifty ended in another state."}, "notes": ["A learned potential took the relaxation's first steps, and DFT finished it. No distortion of lower symmetry was looked for, except any that an order of spins or orbitals brings, so the crystal may be unstable against one.", "The values with spin–orbit coupling rest on a further run, with no atom moved. All the others leave it out.", "The hull is built from a list of measured and predicted phases of these elements, in the same method. Most of those were relaxed by a learned potential and then loosely by DFT, which in a few left the potential's cell as it was.", "In our tests the cohesive energies of 22 transition metals missed by 0.4 eV per atom on average, and a compound carries its elements' errors in proportion.", "A label such as Ba1 counts that element's sites, in the structure's order.", "The formation energy is relative to bcc Ba, bcc W, hcp Re and O₂ molecules.", "Our list of phases has no other structure of this formula, so none was compared."], "caution": "Some of these results are doubtful; see the notes after them.", "structure": {"cell": {"a": 5.742, "c": 57.179}, "sites": [["Ba", "6c", 0, 0, 0.1493], ["Ba", "6c", 0, 0, 0.2288], ["Ba", "6c", 0, 0, 0.3151], ["Ba", "6c", 0, 0, 0.385], ["W", "3a", 0, 0, 0], ["W", "6c", 0, 0, 0.0826], ["Re", "6c", 0, 0, 0.4608], ["O", "18h", 0.1544, 0.8456, 0.4778], ["O", "18h", 0.1588, 0.8412, 0.9314], ["O", "18h", 0.1594, 0.8406, 0.019], ["O", "18h", 0.1632, 0.8368, 0.5589]], "relaxed_in": "r²SCAN", "before_relaxation": {"source": "a calculated one from the Materials Project", "space_group": "R-3m", "cell": {"a": 5.827, "c": 58.306}, "sites": [["Ba", "6c", 0, 0, 0.1493], ["Ba", "6c", 0, 0, 0.2292], ["Ba", "6c", 0, 0, 0.3154], ["Ba", "6c", 0, 0, 0.385], ["W", "3a", 0, 0, 0], ["W", "6c", 0, 0, 0.0835], ["Re", "6c", 0, 0, 0.4609], ["O", "18h", 0.1544, 0.8456, 0.4778], ["O", "18h", 0.1592, 0.8408, 0.931], ["O", "18h", 0.1602, 0.8398, 0.0189], ["O", "18h", 0.1644, 0.8356, 0.5587]]}}, "values": {"formation_energy_eV_per_atom": -2.694, "energy_above_hull_meV_per_atom": 48, "cohesive_energy_eV_per_atom": 6.03, "band_gap_eV": 0.0, "states_at_fermi_level_per_eV_per_atom": 0.29, "unenhanced_sommerfeld_coefficient_mJ_per_K2_per_mol_of_atoms": 0.69, "density_g_per_cm3": 7.34, "volume_Å3_per_atom": 14.71, "magnetic_order": "none", "formation_energy_with_spin_orbit_eV_per_atom": -2.685, "band_gap_with_spin_orbit_eV": 0.0, "states_at_fermi_level_with_spin_orbit_per_eV_per_atom": 0.32, "dimensions_of_bonding": 3, "is_polar": false, "nearest_neighbours_Å": {"W–O": 1.77, "Re–O": 1.82, "Ba–O": 2.54}, "neighbours": {"Ba1": "12 O (3 at 2.88, 6 at 2.89 and 3 at 2.92 Å) [BaO₁₂ anticuboctahedron]", "Ba2": "12 O (3 at 2.69, 6 at 2.88 and 3 at 2.90 Å) [BaO₁₂ cuboctahedron]", "Ba3": "12 O (3 at 2.74, 6 at 2.87 and 3 at 3.36 Å) [BaO₁₂ anticuboctahedron]", "Ba4": "9 O (3 at 2.54 and 6 at 3.03 Å) [3 more O at 3.60 Å]", "W1": "6 O at 1.92 Å [WO₆ octahedron]", "W2": "6 O (3 at 1.77 and 3 at 2.22 Å) [WO₆ octahedron, uneven bonds, angles 83 to 101°]", "Re": "6 O (3 at 1.82 and 3 at 1.98 Å) [ReO₆ octahedron, angles 88 to 94°]", "O1": "1 Re at 1.82 Å and 4 Ba (1 at 2.88, 2 at 2.89 and 1 at 2.90 Å)", "O2": "1 W at 1.77 Å and 4 Ba (1 at 2.69, 2 at 3.03 and 1 at 3.36 Å)", "O3": "1 W at 1.92 Å and 4 Ba (1 at 2.54, 1 at 2.74 and 2 at 2.87 Å)", "O4": "1 Re at 1.98 Å, 1 W at 2.22 Å (Re–O–W 174°) and 3 Ba (2 at 2.88 and 1 at 2.92 Å)"}, "shortest_distances_of_other_pairs_Å": {"Ba–W": 3.48, "Ba–Re": 3.54, "Ba–Ba": 3.83}, "lowest_mixture_of_other_formulas": [{"formula": "Ba16Re6O37", "space_group": "C2/m", "share_of_atoms": 0.491, "formation_energy_eV_per_atom": -2.635, "structure_is_from": "the Materials Project"}, {"formula": "BaWO4", "space_group": "I4_1/a", "share_of_atoms": 0.486, "formation_energy_eV_per_atom": -2.875, "structure_is_from": "the Materials Project"}, {"formula": "BaRe2O8", "space_group": "P31m", "share_of_atoms": 0.023, "formation_energy_eV_per_atom": -2.205, "structure_is_by_analogy": true}], "energy_above_that_mixture_meV_per_atom": 48}, "measured": ["Measured: volume 14.64 Å³/atom (diffraction)."], "notes_on_the_results": {"notes": ["The states at the Fermi level are averaged over about 0.1 eV. Its bands overlap so little that this average may be what gives it most of them, so they and the Sommerfeld coefficient are only rough.", "Through its 9 to 12 O, each Ba shares faces with 4 to 8 Ba, 0 to 3 W and 0 to 3 Re, edges with 0 to 3 Ba and 0 to 3 W, and corners with 6 Ba, 0 to 3 W and 0 to 3 Re. Through its 6 O, W1 shares faces with 6 Ba, and corners with 6 Ba. Through its 6 O, W2 shares faces with 4 Ba, edges with 3 Ba, and corners with 3 Ba and 3 Re. Through its 6 O, Re shares faces with 6 Ba, and corners with 3 Ba and 3 W.", "The relaxed crystal is itself among the listed phases, one from the Materials Project, and the Materials Project or the COD lists a sample in its space group.", "No lower state came from starting with parallel or opposed spins.", "Any gap is under 0.05 eV, as the valence and conduction bands touch or nearly do. They are at most 0.02 eV apart.", "With spin–orbit coupling any gap is at most 0.01 eV."]}, "run_times": {"relaxation_and_ground_state": ["The learned potential PET-MAD, first guess at the structure, which DFT may not use (37 atoms): 23 s on 4 vCPUs (Intel Xeon).", "r²SCAN single point, 2 runs (37 atoms): 24 s (49 k-points, light settings) and 35 s (16 k-points, spin-polarised) on 4 vCPUs (Intel Xeon).", "r²SCAN single point, 10 runs: from 13 s (37 atoms, 49 k-points, spin-polarised, light settings) to 89 s (74 atoms, 64 k-points, spin-polarised, light settings) on 16 vCPUs (AMD EPYC), summing to 4.7 min.", "r²SCAN relaxation (37 atoms, 100 k-points, 8 steps): 24 s on 16 vCPUs (AMD EPYC).", "r²SCAN single point with band energies, 3 runs (37 atoms, 100 k-points): from 21 s (bands at 31 k-points) to 51 s (bands at 161 k-points) on 16 vCPUs (AMD EPYC), summing to 95 s.", "r²SCAN single point with density of states (37 atoms, 49 k-points, 392-point k-mesh for the density of states): 31 s on 16 vCPUs (AMD EPYC).", "r²SCAN+SOC single point with density of states (37 atoms, 49 k-points, 392-point k-mesh for the density of states): 9.0 min on 16 vCPUs (AMD EPYC).", "r²SCAN+SOC single point with band energies (37 atoms, 49 k-points, bands at 9 k-points): 30 s on 16 vCPUs (AMD EPYC).", "Together these used 4.5 vCPU-hours."]}}